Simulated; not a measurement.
{"formula": "C24H38N4NiO4P2S4", "space_group": "P-1", "property": "magnetic ground state among collinear orders", "method": {"name": "r²SCAN+rVV10", "program": "dft", "known_error": "On insulators without a U in our tests, it told rightly whether a magnet has a net moment or is an antiferromagnet in 124 of 135, missed measured ordered moments by 0.4 μB on average, and gave an order to 9 of 22 that really have none. Its competing phases and elements may have used any of our builds. Put on one zero, their energies agreed within 0.13 meV per atom in nine of ten, but about one magnetic run in fifty ended in another state."}, "notes": ["The moments are spins alone, and a site's is that within a sphere whose radius is about 0.4 of its atom's shortest bond.", "A label such as N1 counts that element's sites, in the structure's order.", "Without a U, the gap in r²SCAN+rVV10 of a compound with moments on an open d shell can be several times too narrow."], "caution": "Some of these results are doubtful; see the notes after them.", "values": {"magnetic_order": "ferromagnetic", "kind_of_order_is_decided_in_this_method": false, "net_moment_μB_per_formula_unit": 2.0, "magnetisation_T": 0.029, "site_moments_μB": {"N1": 0.03, "Ni": 1.48, "S1": 0.05, "S2": 0.05}, "list_of_orders": [{"order": "spins opposed in none of the Ni–Ni pairs at 8.47 Å, all at 8.68 Å and none at 11.06 Å", "energy_meV_per_magnetic_atom": -0.4}, {"order": "spins opposed in all of the Ni–Ni pairs at 8.47 Å, all at 8.68 Å and all at 11.06 Å", "energy_meV_per_magnetic_atom": -0.3}, {"order": "spins opposed in none of the Ni–Ni pairs at 8.47 Å, all at 8.68 Å and all at 11.06 Å", "energy_meV_per_magnetic_atom": -0.3}, {"order": "spins opposed in all of the Ni–Ni pairs at 8.47 Å, all at 8.68 Å and none at 11.06 Å", "energy_meV_per_magnetic_atom": -0.2}, {"order": "parallel spins", "energy_meV_per_magnetic_atom": 0}]}, "structure": {"cell": {"a": 8.47, "b": 8.676, "c": 11.058, "alpha": 88.52, "beta": 81.5, "gamma": 89.47}, "sites": [["N", "2i", 0.1298, 0.1625, 0.8877], ["N", "2i", 0.4756, 0.4397, 0.5402], ["H", "2i", -0.0062, 0.7806, 0.5235], ["H", "2i", 0.0322, 0.6642, 0.0616], ["H", "2i", 0.0145, 0.6964, 0.3772], ["H", "2i", 0.1038, 0.53, 0.7898], ["H", "2i", 0.1468, 0.6427, 0.4805], ["H", "2i", 0.1585, 0.4763, 0.2395], ["H", "2i", 0.1971, 0.9797, 0.5654], ["H", "2i", 0.2752, 0.8226, 0.3182], ["H", "2i", 0.2878, 0.2973, 0.0846], ["H", "2i", 0.3053, 0.0049, 0.8274], ["H", "2i", 0.3079, 0.5949, 0.6211], ["H", "2i", 0.3329, 0.4798, 0.3098], ["H", "2i", 0.3589, 0.8511, 0.5233], ["H", "2i", 0.3352, 0.5611, 0.1609], ["H", "2i", 0.3546, 0.0336, 0.4477], ["H", "2i", 0.4507, 0.1803, 0.6689], ["H", "2i", 0.4251, 0.6209, 0.9148], ["H", "2i", 0.4333, 0.7142, 0.7694], ["H", "2i", 0.4558, 0.8224, 0.8999], ["Ni", "1a", 0, 0, 0], ["C", "2i", 0.0761, 0.307, 0.878], ["C", "2i", 0.0792, 0.7388, 0.4477], ["C", "2i", 0.1516, 0.414, 0.7946], ["C", "2i", 0.1922, 0.8658, 0.3956], ["C", "2i", 0.2644, 0.1218, 0.8152], ["C", "2i", 0.2812, 0.9378, 0.4888], ["C", "2i", 0.2871, 0.3696, 0.7149], ["C", "2i", 0.2883, 0.4668, 0.223], ["C", "2i", 0.3388, 0.3126, 0.169], ["C", "2i", 0.3455, 0.2198, 0.7277], ["C", "2i", 0.3581, 0.4784, 0.6214], ["C", "2i", 0.4828, 0.7129, 0.8551], ["P", "2i", 0.1469, 0.0737, 0.22], ["O", "2i", 0.0934, 0.9851, 0.3461], ["O", "2i", 0.2723, 0.1931, 0.2577], ["S", "2i", 0.0425, 0.8178, 0.8293], ["S", "2i", 0.2462, 0.9346, 0.0894]], "relaxed_in": "r²SCAN+rVV10", "starting_structure": "a measured one from the Crystallography Open Database"}, "ground_state": {"method": "r²SCAN+rVV10", "program": "dft", "energy_above_hull_meV_per_atom": 173}, "notes_on_the_results": {"notes": ["By their coarse meshes of k-points, the list's energies can be several meV off.", "The magnetic order is undecided, since the lowest states are too close to rank with confidence. One of them has opposed spins and no net moment, and the values are for another. The spins lie 8.5 Å or more apart and hardly couple, so they would be paramagnetic at all but the lowest temperatures.", "No state is clearly lower than this one, of those found from nine collinear starts. The list's distances and energies, per Ni, are from rougher runs with fewer k-points, on the structure relaxed from parallel spins. With the full k-points, and relaxed only where that promised a gain, the best other state lies 0.4 meV per Ni lower. That is so slight that parallel spins are shown by convention. The list leaves out further states, from −0.2 up.", "Other spin states of Ni were relaxed from the one that is given, of a net 2 μB per Ni, with any net moment held. They kept its symmetry, so another distortion could lower them. The state without spin polarisation lies 615 meV per Ni higher."]}}